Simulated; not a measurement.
{"formula": "Pd2Si", "space_group": "P-62m", "property": "sound speeds, the Debye temperature, and rough estimates of the thermal conductivity", "method": {"name": "Christoffel's equation for sound, starting from the crystal as relaxed in rVV10", "program": "VASP 6.6.1", "run_in": "rVV10", "by_quantity": ["Debye temperature, longitudinal speed of sound, transverse speed of sound: rVV10, from the elastic constants"], "in_general": "The elastic constants, from strained cells in the ground state's own method, give the speeds and the Debye temperature. Cahill's model gives the conductivity of a glass, and Slack's formula a rough one for the crystal, with no scattering calculated and the anharmonicity guessed from Poisson's ratio. In our test on 51 measured crystals, with r²SCAN's elastic constants, Slack's was typically off by a factor of 2.6, either way. The ground state's own program gives the stresses. Our own scripts fit the elastic constants to them, and apply the published formulas."}, "structure": {"cell": {"a": 6.568, "c": 3.556}, "sites": [["Pd", "3f", 0.3942, 0, 0], ["Pd", "3g", 0.7352, 0, 0.5], ["Si", "1a", 0, 0, 0], ["Si", "2d", "1/3", "2/3", 0.5]], "relaxed_in": "rVV10", "starting_structure": "a measured one from the Crystallography Open Database"}, "values": {"longitudinal_sound_speed_of_a_polycrystal_in_km/s": 5.03, "shear_sound_speed_of_a_polycrystal_in_km/s": 2.25, "Debye_mean_of_the_sound_speeds_in_km/s": 2.47, "highest_sound_speed_in_any_direction_in_km/s": 5.41, "lowest_sound_speed_in_any_direction_in_km/s": 1.69, "acoustic_impedance_of_a_polycrystal_in_MRayl": 45.4, "Debye_temperature_from_the_elastic_constants_in_K": 299, "least_lattice_thermal_conductivity_at_300_K_by_Cahill's_model_in_W/(m_K)": 0.8, "lattice_thermal_conductivity_at_300_K_by_Slack's_formula_in_W/(m_K)": null}, "notes_on_the_results": {"notes": ["Sound, from the elastic constants by VASP's rVV10: in a polycrystal 5.03 km/s lengthwise and 2.25 in shear, from a bulk modulus of 167 GPa, a shear modulus of 45.8 GPa and a density of 9.03 g/cm³. Its acoustic impedance is 45.4 MRayl.", "The three waves' speeds in km/s are 4.92, 3.14 and 1.83 along a; 4.48, 3.14 and 3.14 along c. Over all directions they range from 1.69 to 5.41.", "Debye temperature: 299 K, from a mean speed of 2.47 km/s, which is over the single crystal's directions and weights the slowest waves most.", "Cahill's model gives 0.80 W/(m K) at 300 K for the conductivity that its lattice would have as a glass, which is roughly the least that it could have.", "In rVV10 it is a metal, whose electrons carry and scatter heat, so Slack's estimate is left out."]}, "run_times": {"this_calculation": ["The learned potential PET-OMat, finite-difference Hessian to precondition DFT's relaxation, 4 runs (9 atoms): 11 to 12 s each on 4 vCPUs (AMD EPYC), summing to 46 s.", "VASP, rVV10 relaxation in a fixed cell for the elastic constants, 4 runs (9 atoms, 1,296 k-points): from 4.5 min (2 steps) to 44 min (6 steps) on 16 vCPUs, summing to 84 min.", "Together these used 22 vCPU-hours."]}}